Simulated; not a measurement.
{"formula": "CsRb(IO3)2", "space_group": "Pm", "property": "Bader charges", "method": {"name": "r²SCAN, with Bader's analysis of the density", "program": "our DFT code", "known_error": "In our tests on over 100 crystals, our DFT code's and VASP's mean charges of an element differed by 0.01 e in the median, and by about 0.3 e at most, in perchlorates, where our DFT code's match a calculation with all the electrons."}, "notes": ["A Bader charge is not an oxidation state: in a salt it's usually smaller, and in an alloy it also counts how the atoms share the space.", "Our own script averages the atoms' charges, and gives any maximum of the density on a bond between two like atoms of a non-metal or metalloid to those atoms.", "The values leave out spin–orbit coupling.", "The remaining notes are on the crystal's structure and ground state.", "The gap in r²SCAN is typically 20 to 30% too narrow, by our tests."], "values": {"mean_charges_e": {"Cs": 0.88, "Rb": 0.89, "I": 2.65, "O": -1.18}, "mean_basin_volumes_Å3": {"Cs": 33.2, "Rb": 27.0, "I": 16.6, "O": 17.3}}, "structure": {"cell": {"a": 4.601, "b": 6.536, "c": 6.546, "beta": 90.66}, "sites": [["Cs", "1a", 0, 0, 0], ["Rb", "1b", 0.01, 0.5, 0.4919], ["I", "1a", 0.4836, 0, 0.4845], ["I", "1b", 0.5243, 0.5, 0.9802], ["O", "1a", 0.0921, 0, 0.5153], ["O", "1b", 0.9154, 0.5, 0.0204], ["O", "2c", 0.4899, 0.2889, 0.8019], ["O", "2c", 0.518, 0.2143, 0.3098]], "relaxed_in": "r²SCAN", "starting_structure": "a calculated one from the Open Quantum Materials Database"}, "ground_state": {"method": "r²SCAN", "program": "our DFT code", "energy_above_hull_meV_per_atom": 3, "magnetic_order": "none"}, "run_times": {"this_property": ["Our DFT code, r²SCAN single point with Bader charges (10 atoms, 200 k-points): 34 s on 4 vCPUs (Intel Xeon)."]}}